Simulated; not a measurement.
{"material": "amorphous Hf₉₃Al₇ oxynitride with 50% N", "nominal_atomic_percent": {"Al": 2.72, "Hf": 36.16, "N": 30.56, "O": 30.56}, "how_its_cells_were_made": "The learned potential PET-MAD-S 1.6 cooled 6 melts of about 100 atoms (starting temperature 4400 to 4500 K) at 98 to 99 K/ps, with its pressure corrected to DFT's, to 45% of their starting temperature, and then to 300 K in a few ps. VASP, in r²SCAN+rVV10 without spin, then relaxed each glass's atoms and volume at 0 K. Springs kept the hot anions from pairing. So fast a quench leaves more disorder than a real glass has, and the composition may really crystallise or unmix.", "remarks": ["Some of these results are doubtful; see the notes after them."], "cell": "Number 4 of 5. One cell's values scatter about the glass's.", "atoms_in_the_cell": {"Al": 3, "Hf": 37, "N": 31, "O": 32}, "structure": {"method": "A learned potential's quench, last relaxed in r²SCAN+rVV10 by our DFT code.", "cubic_cell_side_angstrom": 10.851, "positions_angstrom": {"Al": [[5.95, 8.16, 7.12], [0.5, 3.39, 4.5], [0.42, 3.7, 7.34]], "Hf": [[4.89, 7.35, 4.46], [2.74, 10.75, 10.31], [8.27, 2.22, 8.72], [3.67, 3.92, 4.45], [3.39, 2.61, 7.77], [7.72, 0.76, 0.52], [8.36, 9.98, 7.8], [2.0, 6.3, 3.75], [9.41, 6.42, 9.37], [0.26, 8.93, 4.88], [2.64, 5.75, 6.67], [0.0, 2.05, 10.35], [4.49, 6.1, 1.53], [8.0, 7.9, 4.68], [9.33, 9.54, 2.22], [1.99, 3.4, 1.73], [4.64, 9.38, 2.01], [0.54, 0.5, 7.12], [4.92, 2.72, 10.69], [9.55, 2.83, 2.3], [3.72, 7.88, 9.72], [1.49, 5.54, 9.74], [5.87, 4.88, 7.74], [1.52, 8.68, 1.68], [7.33, 4.66, 4.0], [2.47, 8.93, 6.98], [10.84, 9.46, 9.66], [8.73, 0.88, 4.47], [5.34, 0.26, 8.44], [10.46, 5.94, 5.93], [7.5, 4.39, 0.35], [7.09, 8.23, 10.34], [5.41, 1.62, 2.69], [1.9, 0.48, 3.49], [5.28, 10.37, 5.19], [6.16, 2.29, 5.97], [9.93, 6.1, 2.02]], "N": [[1.93, 8.73, 10.43], [1.01, 0.5, 9.47], [4.39, 3.85, 6.48], [1.48, 4.79, 5.29], [7.79, 6.32, 10.58], [0.38, 7.36, 3.14], [4.59, 1.04, 6.65], [6.61, 0.93, 4.48], [0.55, 9.39, 7.65], [0.2, 4.34, 2.77], [7.24, 1.19, 7.33], [6.5, 9.31, 8.63], [10.74, 6.15, 0.04], [3.41, 7.73, 2.83], [2.81, 10.32, 1.59], [4.42, 8.67, 6.09], [5.13, 8.02, 0.47], [8.94, 2.71, 0.14], [8.75, 0.73, 2.32], [10.72, 5.55, 7.92], [9.06, 8.36, 9.03], [3.88, 1.42, 9.44], [3.79, 5.87, 5.05], [1.71, 10.43, 5.48], [0.5, 9.97, 3.04], [1.51, 7.38, 5.73], [3.7, 9.69, 8.7], [3.78, 2.33, 1.51], [8.37, 4.67, 2.15], [3.13, 4.91, 2.61], [9.08, 0.36, 9.48]], "O": [[7.13, 9.33, 6.12], [2.15, 2.58, 3.83], [2.53, 7.0, 8.29], [1.39, 3.66, 10.6], [8.32, 2.9, 4.02], [6.56, 2.52, 1.28], [6.51, 6.93, 5.79], [6.47, 1.51, 9.83], [5.53, 3.32, 3.96], [9.59, 0.27, 6.33], [5.48, 4.68, 0.52], [10.2, 3.8, 5.89], [2.06, 4.27, 8.12], [0.56, 1.85, 1.45], [10.29, 2.67, 8.4], [4.62, 3.9, 9.01], [10.51, 8.94, 0.76], [5.96, 8.99, 3.65], [9.6, 7.85, 5.92], [9.05, 9.66, 4.27], [3.08, 6.11, 10.81], [7.02, 4.17, 6.17], [10.63, 1.77, 4.08], [5.37, 6.79, 8.23], [4.09, 0.21, 3.69], [8.77, 5.9, 4.64], [7.38, 4.1, 8.96], [1.57, 2.25, 6.84], [8.53, 7.67, 2.67], [5.81, 0.09, 1.38], [7.89, 9.56, 0.69], [5.93, 6.05, 3.14]]}}, "density": {"method": "The volume that VASP's r²SCAN+rVV10 gave after the learned potential's quench.", "known_error": "It was 4% from the measured density (root mean square) in 45 oxide glasses and dense films.", "g_per_cm3": 9.92}, "thermal_conductivity": {"method": "Calculated by the harmonic theory of Allen and Feldman, in r²SCAN+rVV10 without spin, by our plane-wave PAW DFT code. That relaxed the cell's atoms again at its volume, to 0.003 eV/Å, and found its force constants by perturbation theory, at 500 eV and Γ. They were interpolated to 4×4×4 wavevectors, with the long-ranged forces of the Born charges. A mode's diffusivity sums its couplings to the others by the heat flux, and we gave that sum's delta function a Gaussian's standard deviation of 1.1 meV, which is four spacings of the lower half of the modes. The modes have Bose–Einstein statistics, and the structure is frozen at every temperature. Anharmonicity, the long free paths of sound waves, any electrons' heat and a film's interfaces are left out.", "known_error": "It usually reads low, and it failed its check on films. For about 55 bulk oxide glasses at room temperature, it gave a median 0.8 of the measured value, and 0.65 to 1.1 for eight in ten. About a quarter of those were measured as diffusivities, which we multiplied by our own heat capacities. For 19 oxide and nitride films the median was 0.8 too, but that range was 0.5 to 1.6, and it predicted the changes between one laboratory's films no better than assuming none. In–Zn and In–Ga–Zn oxides read 0.45 to 0.75, and no oxide of Hf or Zr could be checked. Other temperatures are nearly unchecked, and the cold values can be much lower still, as Si₃N₄'s was at 100 K.", "at_300_k_w_per_m_k": 0.822, "along_x_y_and_z_at_300_k_w_per_m_k": [0.82, 0.811, 0.834], "by_temperature_w_per_m_k": {"100 K": 0.41, "150 K": 0.556, "200 K": 0.672, "250 K": 0.759, "300 K": 0.822, "400 K": 0.901, "500 K": 0.946, "600 K": 0.973}}, "dielectric_response": {"method": "Perturbation theory in r²SCAN+rVV10 by our DFT code, on a shifted 2×2×2 mesh, with the ions' part from the harmonic modes at Γ. One soft mode can dominate that part in a cell.", "known_error": "These weren't themselves checked against measurements. In 356 oxide cells both constants were a median 2% above those of a method in VASP, whose static constant erred by about 25% against measured oxides. That one was 1.6 to 1.8 times too high for five of nine films with much La or Zr, and only 0.4 to 0.6 of the four highest measured constants, those of Nb₂O₅, SrTa₂O₆, LaLuO₃ and a bismuth borate.", "electronic_dielectric_constant": 6.06, "static_dielectric_constant": 29.1, "mean_born_charges_e": {"Al": 3.03, "Hf": 4.88, "N": -3.32, "O": -2.71}}, "notes_on_the_results": {"remarks": ["1 of the 6 melts ended with crystallites or stacked layers, and is left out."]}, "run_times": ["r²SCAN+rVV10 relaxation, perturbation theory with a field and Allen–Feldman sums in our DFT code (103 atoms): 1,056 s on 16 vCPUs (AMD EPYC)."]}